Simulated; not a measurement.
{"formula": "Rb2LiIrH6", "space_group": "P-3m1", "property": "electric field gradients and quadrupole couplings", "method": {"name": "r²SCAN", "program": "dft", "known_error": "These runs use's own PAW data, which differ from the ground state's."}, "notes": ["The gradients are for atoms at rest. Vzz is the tensor's principal value of largest size. A coupling is the size of eQVzz/h, for the isotope's tabulated quadrupole moment Q (Stone, IAEA, INDC(NDS)-0833, 2021).", "Spin–orbit coupling is left out, which can move the gradients at and beside Ir. In our tests it moved some heavy elements' by next to nothing, and Bi's in Bi₂Se₃ by over half.", "Our tests had no ²H.", "The remaining notes are on the crystal's structure and ground state.", "The gap in r²SCAN is typically 20 to 30% too narrow, by our tests.", "With spin–orbit coupling a gap in r²SCAN is usually too narrow, so it needn't be nearer the real one than the gap without."], "structure": {"cell": {"a": 5.97, "c": 4.928}, "sites": [["Rb", "2d", "1/3", "2/3", 0.2626], ["Li", "1a", 0, 0, 0], ["Ir", "1b", 0, 0, 0.5], ["H", "6i", 0.1327, 0.8673, 0.6975]], "relaxed_in": "r²SCAN", "starting_structure": "a calculated one from the Alexandria database"}, "values": {"sites": {"Rb": {"Vzz_1e21_V_per_m2": 5.48, "asymmetry": 0.0, "isotope": "87Rb", "quadrupole_coupling_size_MHz": 17.7, "highest_NQR_line_MHz": 8.85}, "Li": {"Vzz_1e21_V_per_m2": -0.32, "asymmetry": 0.0, "isotope": "7Li", "quadrupole_coupling_size_MHz": 0.309, "highest_NQR_line_MHz": 0.154}, "Ir": {"Vzz_1e21_V_per_m2": 0.168, "asymmetry": 0.0, "Vzz_axis": "along c", "isotope": "191Ir", "quadrupole_coupling_size_MHz": 3.31, "highest_NQR_line_MHz": 1.66}, "H": {"Vzz_1e21_V_per_m2": 1.14, "asymmetry": 0.11, "isotope": "2H", "quadrupole_coupling_size_MHz": 0.079, "highest_NQR_line_MHz": 0.061}}}, "ground_state": {"method": "r²SCAN", "program": "dft", "energy_above_hull_meV_per_atom": 0, "magnetic_order": "none"}, "notes_on_the_results": {"notes": ["By Löwdin's projections in the DFT code, Ir's d orbitals hold 8.18 electrons, and dxy + dx²−y² − (dxz + dyz)/2 − dz² is +0.03, with z along the axis of Vzz. These counts move charge from anions to cations, so they compare only between sites with like neighbours, and to about 0.03 electron. A positive imbalance makes Vzz more positive, but uneven p orbitals, which aren't counted, often outweigh it.", "The gradient at Ir is less sure than the known error says."]}, "run_times": {"this_property": ["r²SCAN single point with electric field gradients (10 atoms, 384 k-points): 16 s on 4 vCPUs (Intel Xeon).", "r²SCAN single point (10 atoms, 384 k-points): 9 s on 4 vCPUs (Intel Xeon).", "Together these used 1.7 vCPU-minutes."]}}